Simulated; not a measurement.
{"material": "amorphous SiO₂/largely crystalline HfO₂ with an oxide layer of 50% Ce and 50% Li", "family": "dipole layers between amorphous silica and largely crystalline hafnia", "design": {"dopant": "Li", "codopant": "Ce", "share": 50}, "added_cations_1e14_per_cm2": {"Ce": 3.63, "Li": 3.63}, "method": "Learned potentials made this structure. NEP89 quenched the two films, and PET-MAD relaxed them, and then, with every mass set to 25 u, melted the middle of the stack at 5000 K, held it at 3200 K for 4.5 ps, cooled it to 1400 K in 9 ps and then to 100 K, and relaxed it. r²SCAN at 500 eV (PAW, Γ point, dipole correction) then relaxed it for up to 12 steps, towards 0.12 eV/Å. Atoms tagged 0 stayed where the potentials put them, and those tagged 2 moved as one body. The undoped stacks' and crystalline oxides' values were calculated beforehand in the DFT code, with the same PAW files. A threshold shift is the vacuum step of a blank, which is the same stack with a layer of HfO₂, less this stack's.", "check_against_measurements": "This method missed its check: for six elements, differences between mean shifts were 0.32 V off, where 0.25 was allowed and predicting no change gives 0.44. That supports a large change's direction, and not its size. The other quantities are unchecked. No measured shift was compared for Ce. No measured shift was compared for Li.", "limits": "There is no silicon channel, gate metal or fixed charge, and the layer was put at the interface by hand. The potentials have no explicit long-range electrostatics. PET-MAD's energies favour large dipoles more than r²SCAN's do, so it probably exaggerates differences between layers. The slab's free faces can set its gap. The melt's height is fixed by an assumed volume for each oxide, which the added thickness mostly repeats.", "note": "This is one small glass. Its step scatters from glass to glass by 0.6 to 1.2 V, depending on the layer, so only the mean of many is a prediction. A state's shares are as the DFT code divides it among the atoms, and another division would give other shares.", "zero_of_the_shifts": "The blank only adds HfO₂ to HfO₂, which should shift nothing, yet its vacuum step lies 0.26 ± 0.05 V from that of the stack with no layer, for an unknown cause. So the zero of these shifts is unsure by about that much, and those from the blank were mostly more negative than the measured ones.", "threshold_shift_of_all_cells_V": {"mean": -0.729, "standard_error": 0.064, "cells": 121, "mean_from_the_stack_with_no_layer": -0.467}, "r2SCAN": {"vacuum_step_hafnia_less_silica_eV": -0.423, "slab_gap_eV": 1.59, "highest_filled_state_shares": {"O": 0.81, "Si": 0.01, "Hf": 0.01, "Ce": 0.16, "Li": 0.01}, "lowest_empty_state_shares": {"O": 0.04, "Si": 0.0, "Hf": 0.0, "Ce": 0.96, "Li": 0.0}, "threshold_shift_V": -1.121, "largest_force_left_eV_per_angstrom": 0.093, "dopants": {"Ce": {"effective_coordination_number": 4.26, "oxygen_bond_angstrom": 2.191, "share_of_its_oxygens_on_Si": 0.47, "share_of_its_oxygens_on_Hf": 0.47}, "Li": {"effective_coordination_number": 3.48, "oxygen_bond_angstrom": 1.976, "share_of_its_oxygens_on_Si": 0.5, "share_of_its_oxygens_on_Hf": 0.64}}, "Si_O_Si_bridges": 40, "oxygens_on_one_Si": 15, "O_O_bonds": 0}, "structure_from_the_learned_potentials": {"cell_angstrom": [10.5, 10.5, 28.0], "elements": "O Si Si Si O O O Si O O O O O O O Si O O Si Si O O Si O O Si O O Si O Si O Si O Si O O O Si O O O O O Si Si O O O Si O O O O Si O O Si O O O O O Si O Si O Si Si Si O O O O O Hf O Hf O O Hf Hf Hf Hf Hf O O O Hf O O O O Hf O Hf O O O O O O O O O O O O O Hf O Hf Hf O Hf Hf O O O O Hf Hf O O O Hf O O Hf O Hf Hf Hf O O O Hf O O O O Hf O O O Ce O Ce Ce O O O Ce O O O O Li Li O Li Li", "tags": "111010100110101011000100100011101000011111101111011010101000010100111010111121111111212121222221221212221222122122211111211122211122221122122121111111111111111111", "positions_angstrom": [[6.14, 1.018, 14.582], [7.588, 9.252, 10.108], [7.344, 2.011, 14.225], [6.634, 8.382, 7.281], [1.983, 8.509, 14.862], [3.826, 2.789, 8.596], [9.217, 9.02, 9.883], [9.465, 2.589, 8.049], [0.504, 2.255, 7.585], [5.864, 7.335, 13.101], [1.291, 8.091, 10.02], [0.215, 10.23, 7.543], [2.726, 9.752, 11.758], [9.564, 5.928, 5.862], [7.23, 0.219, 10.655], [0.152, 10.073, 5.907], [1.636, 3.711, 9.951], [6.667, 2.868, 10.415], [8.408, 1.641, 5.612], [4.251, 2.934, 7.057], [5.741, 6.997, 7.283], [6.994, 3.613, 14.392], [5.97, 5.375, 7.204], [7.142, 5.053, 6.14], [7.188, 8.021, 11.047], [5.689, 0.572, 5.874], [8.088, 7.968, 6.738], [10.138, 7.206, 8.172], [9.727, 5.667, 12.133], [9.976, 6.579, 10.79], [5.986, 4.302, 10.163], [8.391, 1.663, 7.247], [3.125, 4.079, 9.487], [6.766, 9.087, 8.724], [2.854, 0.858, 5.92], [1.548, 0.157, 5.248], [4.211, 0.313, 5.204], [1.522, 0.312, 9.668], [10.176, 7.73, 9.705], [6.318, 5.513, 11.151], [4.351, 4.176, 10.558], [5.029, 1.323, 11.795], [2.955, 5.721, 9.016], [4.683, 4.481, 6.757], [6.663, 4.4, 15.774], [2.316, 9.515, 10.251], [3.235, 6.732, 11.453], [9.758, 2.423, 9.675], [3.076, 2.492, 5.995], [0.355, 3.027, 10.815], [3.456, 8.55, 9.452], [6.43, 4.784, 8.64], [3.678, 10.296, 14.295], [9.149, 4.119, 7.653], [6.895, 6.762, 12.019], [2.651, 0.53, 7.53], [1.141, 2.072, 11.834], [9.586, 7.378, 6.639], [9.504, 0.503, 5.214], [8.792, 3.213, 5.214], [6.974, 1.133, 5.024], [1.288, 0.612, 15.262], [6.045, 9.573, 6.369], [2.462, 9.981, 15.359], [5.433, 1.809, 6.911], [8.686, 4.574, 6.159], [9.945, 4.152, 11.566], [6.583, 1.534, 11.402], [2.896, 7.071, 9.954], [1.196, 0.878, 8.164], [7.62, 1.829, 12.625], [10.424, 8.464, 5.742], [8.323, 2.608, 19.193], [10.178, 2.753, 17.212], [1.319, 2.58, 19.255], [8.274, 6.6, 17.737], [10.076, 1.286, 21.161], [2.968, 3.81, 18.798], [8.298, 7.932, 19.339], [6.245, 5.737, 18.168], [3.064, 4.409, 15.392], [10.102, 3.987, 18.862], [10.048, 9.308, 18.814], [6.539, 9.424, 18.828], [6.576, 5.065, 22.55], [9.972, 5.361, 17.333], [4.827, 9.017, 22.914], [1.318, 5.128, 19.08], [4.827, 7.649, 21.444], [0.09, 5.796, 13.471], [3.072, 3.814, 20.964], [6.576, 6.532, 21.155], [10.079, 3.814, 20.967], [10.075, 5.063, 22.552], [3.074, 1.285, 21.158], [8.356, 1.404, 17.426], [4.823, 3.768, 22.914], [1.328, 9.013, 22.916], [8.243, 6.108, 12.621], [10.075, 6.533, 21.159], [1.447, 5.641, 15.883], [1.328, 3.767, 22.926], [1.325, 0.956, 22.976], [8.326, 0.96, 22.975], [4.834, 7.874, 19.186], [8.322, 6.211, 22.973], [6.583, 3.812, 20.966], [4.827, 0.958, 22.968], [7.814, 5.541, 15.943], [4.826, 2.399, 21.443], [6.583, 9.062, 20.96], [1.288, 1.297, 17.308], [1.325, 7.648, 21.441], [1.325, 6.21, 22.973], [8.326, 7.65, 21.442], [1.274, 6.605, 17.696], [3.694, 3.276, 13.751], [4.758, 10.419, 18.973], [6.928, 3.251, 16.997], [1.28, 7.937, 19.362], [10.076, 10.31, 22.547], [3.097, 9.28, 18.813], [9.976, 0.192, 17.169], [2.932, 7.801, 17.437], [3.078, 6.534, 21.159], [6.578, 10.314, 22.546], [10.078, 9.063, 20.96], [8.329, 10.463, 19.023], [6.685, 3.989, 18.913], [6.727, 8.097, 17.239], [1.325, 2.401, 21.45], [8.328, 2.403, 21.448], [3.075, 10.31, 22.545], [8.331, 3.768, 22.925], [10.05, 7.827, 17.416], [8.413, 5.148, 19.193], [3.075, 5.062, 22.55], [6.58, 1.284, 21.156], [6.651, 0.332, 17.194], [4.828, 6.21, 22.976], [8.329, 9.017, 22.917], [4.8, 6.876, 17.244], [3.075, 9.062, 20.959], [2.956, 10.36, 16.9], [4.849, 3.006, 19.209], [3.743, 7.895, 13.487], [1.344, 10.447, 18.862], [6.486, 9.44, 15.214], [10.143, 4.296, 15.264], [2.795, 2.786, 17.038], [3.204, 5.958, 14.03], [8.328, 9.368, 14.854], [3.116, 1.495, 12.864], [3.401, 5.33, 17.557], [4.759, 7.929, 15.507], [1.282, 3.365, 14.796], [8.624, 1.782, 15.233], [3.92, 4.934, 12.497], [4.905, 1.247, 17.642], [5.151, 4.973, 15.803], [1.236, 6.831, 14.472], [9.834, 0.098, 15.117]]}, "structure_after_r2SCAN": {"cell_angstrom": [10.5, 10.5, 28.0], "elements": "O Si Si Si O O O Si O O O O O O O Si O O Si Si O O Si O O Si O O Si O Si O Si O Si O O O Si O O O O O Si Si O O O Si O O O O Si O O Si O O O O O Si O Si O Si Si Si O O O O O Hf O Hf O O Hf Hf Hf Hf Hf O O O Hf O O O O Hf O Hf O O O O O O O O O O O O O Hf O Hf Hf O Hf Hf O O O O Hf Hf O O O Hf O O Hf O Hf Hf Hf O O O Hf O O O O Hf O O O Ce O Ce Ce O O O Ce O O O O Li Li O Li Li", "tags": "111010100110101011000100100011101000011111101111011010101000010100111010111121111111212121222221221212221222122122211111211122211122221122122121111111111111111111", "positions_angstrom": [[5.788, 0.786, 14.31], [7.6, 9.411, 10.068], [7.0, 1.819, 14.144], [6.634, 8.382, 7.281], [1.652, 8.48, 14.748], [3.826, 2.789, 8.596], [9.208, 9.108, 9.811], [9.465, 2.589, 8.049], [0.504, 2.255, 7.585], [5.705, 7.493, 13.063], [1.244, 8.106, 9.97], [0.215, 10.23, 7.543], [2.73, 9.687, 11.697], [9.564, 5.928, 5.862], [7.282, 0.453, 10.404], [0.152, 10.073, 5.907], [1.613, 3.716, 9.929], [6.724, 3.161, 10.595], [8.408, 1.641, 5.612], [4.251, 2.934, 7.057], [5.741, 6.997, 7.283], [6.594, 3.407, 14.306], [5.97, 5.375, 7.204], [7.142, 5.053, 6.14], [7.202, 8.332, 11.188], [5.689, 0.572, 5.874], [8.088, 7.968, 6.738], [10.138, 7.206, 8.172], [9.514, 5.687, 12.052], [9.853, 6.683, 10.796], [5.921, 4.491, 10.183], [8.391, 1.663, 7.247], [3.102, 4.077, 9.459], [6.766, 9.087, 8.724], [2.854, 0.858, 5.92], [1.548, 0.157, 5.248], [4.211, 0.313, 5.204], [1.54, 0.306, 9.661], [10.122, 7.786, 9.684], [6.038, 5.936, 10.881], [4.304, 4.21, 10.55], [5.012, 1.394, 11.539], [2.929, 5.699, 8.934], [4.683, 4.481, 6.757], [6.278, 4.241, 15.665], [2.304, 9.471, 10.194], [3.027, 6.649, 11.403], [9.735, 2.412, 9.662], [3.076, 2.492, 5.995], [0.311, 3.05, 10.792], [3.432, 8.486, 9.411], [6.43, 4.784, 8.64], [3.278, 10.32, 14.228], [9.149, 4.119, 7.653], [6.727, 6.971, 11.939], [2.651, 0.53, 7.53], [1.078, 2.081, 11.798], [9.586, 7.378, 6.639], [9.504, 0.503, 5.214], [8.792, 3.213, 5.214], [6.974, 1.133, 5.024], [0.852, 0.526, 15.237], [6.045, 9.573, 6.369], [2.073, 9.961, 15.27], [5.433, 1.809, 6.911], [8.686, 4.574, 6.159], [9.881, 4.21, 11.461], [6.584, 1.658, 11.287], [2.83, 7.025, 9.892], [1.196, 0.878, 8.164], [7.532, 1.727, 12.603], [10.424, 8.464, 5.742], [7.913, 2.49, 19.097], [9.767, 2.65, 17.104], [0.918, 2.46, 19.146], [7.87, 6.461, 17.654], [9.67, 1.168, 21.058], [2.579, 3.693, 18.695], [7.894, 7.804, 19.233], [5.851, 5.597, 18.049], [2.682, 4.321, 15.334], [9.7, 3.867, 18.763], [9.64, 9.194, 18.725], [6.146, 9.283, 18.714], [6.17, 4.946, 22.446], [9.586, 5.256, 17.237], [4.422, 8.898, 22.811], [0.926, 5.004, 18.968], [4.422, 7.53, 21.34], [-0.251, 5.804, 13.458], [2.666, 3.696, 20.86], [6.17, 6.414, 21.052], [9.674, 3.696, 20.863], [9.67, 4.945, 22.449], [2.668, 1.167, 21.055], [7.93, 1.266, 17.347], [4.417, 3.649, 22.811], [0.923, 8.895, 22.812], [7.97, 6.046, 12.419], [9.669, 6.415, 21.056], [1.085, 5.562, 15.819], [0.922, 3.648, 22.823], [0.919, 0.838, 22.873], [7.92, 0.842, 22.872], [4.451, 7.743, 19.063], [7.916, 6.093, 22.87], [6.177, 3.694, 20.863], [4.421, 0.84, 22.865], [7.442, 5.375, 15.82], [4.421, 2.28, 21.339], [6.178, 8.944, 20.857], [0.862, 1.201, 17.249], [0.919, 7.53, 21.338], [0.919, 6.092, 22.87], [7.921, 7.532, 21.338], [0.866, 6.515, 17.632], [3.386, 3.236, 13.659], [4.373, 10.283, 18.857], [6.523, 3.113, 16.898], [0.881, 7.824, 19.263], [9.67, 10.192, 22.443], [2.701, 9.166, 18.712], [9.566, 0.079, 17.123], [2.542, 7.689, 17.328], [2.672, 6.416, 21.056], [6.172, 10.195, 22.442], [9.672, 8.944, 20.856], [7.902, 10.34, 18.947], [6.272, 3.851, 18.815], [6.372, 7.939, 17.117], [0.919, 2.283, 21.347], [7.922, 2.284, 21.345], [2.669, 10.191, 22.442], [7.925, 3.65, 22.822], [9.652, 7.715, 17.33], [8.009, 5.018, 19.092], [2.669, 4.944, 22.447], [6.174, 1.166, 21.052], [6.27, 0.14, 17.031], [4.422, 6.092, 22.873], [7.924, 8.898, 22.813], [4.419, 6.772, 17.15], [2.669, 8.943, 20.855], [2.605, 10.295, 16.81], [4.442, 2.913, 19.128], [3.444, 7.85, 13.451], [0.956, 10.319, 18.766], [6.325, 9.202, 15.049], [9.782, 4.257, 15.191], [2.381, 2.698, 16.926], [2.834, 5.915, 13.976], [8.164, 9.09, 14.7], [3.138, 1.433, 12.702], [3.058, 5.205, 17.462], [4.429, 7.869, 15.409], [0.927, 3.323, 14.711], [8.193, 1.539, 15.218], [3.428, 4.915, 12.441], [4.402, 0.887, 17.298], [4.783, 4.854, 15.665], [0.943, 6.78, 14.427], [9.479, -0.036, 15.052]]}, "run_times": ["melt and quench of 2 cells with the learned potential PET-MAD, 64 runs (162 atoms): 2,129 to 5,358 s each on 4 vCPUs (AMD EPYC, Intel Xeon).", "r²SCAN relaxation, 128 runs (162 atoms): 332 to 5,263 s each on 16 vCPUs (AMD EPYC, Intel Xeon).", "HSE06 single point, 4 runs (162 atoms): 456 to 1,578 s each on 16 vCPUs (AMD EPYC, Intel Xeon)."]}